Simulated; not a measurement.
{"formula": "Cs2LiCrS4", "space_group": "Fddd", "property": "relaxed structure and formation energy", "method": {"name": "r²SCAN+rVV10", "program": "dft"}, "notes": ["A learned potential took the relaxation's first steps, and DFT finished it. No distortion of lower symmetry was looked for, except any that an order of spins or orbitals brings, so the crystal may be unstable against one.", "The hull is built from a list of measured and predicted phases of these elements, in the same method. Most of those were relaxed by a learned potential and then loosely by DFT, which in a few left the potential's cell as it was.", "In our tests the cohesive energies of 22 transition metals missed by 0.4 eV per atom on average, and a compound carries its elements' errors in proportion.", "The states at the Fermi level are averaged over about 0.1 eV.", "Our list of phases has no other structure of this formula, so none was compared.", "Without a U, r²SCAN+rVV10 can turn an insulating sulfide or selenide with moments into a metal, as r²SCAN did GaV₄S₈ in our tests, though most such metals had no gap in HSE06 either.", "r²SCAN+rVV10 can give a metal moments that are too large, or that the real one lacks, and can choose the wrong order."], "structure": {"origin_choice": 2, "cell": {"a": 5.738, "b": 13.416, "c": 24.109}, "sites": [["Cs", "16g", 0.125, 0.125, 0.3003], ["Li", "8a", 0.125, 0.125, 0.125], ["Cr", "8b", 0.125, 0.125, 0.625], ["S", "32h", 0.0925, 0.2838, 0.8249]], "relaxed_in": "r²SCAN+rVV10", "before_relaxation": {"source": "a calculated one from the Alexandria database", "space_group": "Fddd", "origin_choice": 2, "cell": {"a": 5.791, "b": 13.948, "c": 24.828}, "sites": [["Cs", "16g", 0.125, 0.125, 0.3013], ["Li", "8a", 0.125, 0.125, 0.125], ["Cr", "8b", 0.125, 0.125, 0.625], ["S", "32h", 0.0905, 0.2865, 0.826]]}}, "values": {"formation_energy_eV_per_atom": -1.171, "energy_above_hull_meV_per_atom": 66, "cohesive_energy_eV_per_atom": 3.58, "band_gap_eV": 0.0, "states_at_fermi_level_per_eV_per_atom": 0.49, "unenhanced_sommerfeld_coefficient_mJ_per_K2_per_mol_of_atoms": 1.14, "density_g_per_cm3": 3.24, "volume_Å3_per_atom": 29.0, "magnetic_order": "ferromagnetic", "kind_of_order_is_decided_in_this_method": true, "net_moment_μB_per_formula_unit": 1.0, "dimensions_of_bonding": 3, "is_polar": false, "nearest_neighbours_Å": {"Cr–S": 2.12, "Li–S": 2.36, "Cs–S": 3.48}, "neighbours": {"Cs": "8 S at 3.48 to 3.77 Å", "Li": "4 S at 2.36 Å [LiS₄ tetrahedron, angles 93 to 119°]", "Cr": "4 S at 2.12 Å [CrS₄ tetrahedron]", "S": "1 Cr at 2.12 Å, 1 Li at 2.36 Å and 4 Cs at 3.48 to 3.77 Å"}, "shortest_distances_of_other_pairs_Å": {"Li–Cr": 2.87}, "lowest_mixture_of_other_formulas": [{"formula": "Cs3CrS4", "space_group": "Pnma", "share_of_atoms": 0.5, "formation_energy_eV_per_atom": -1.216, "structure_is_from": "Alexandria"}, {"formula": "LiCrS2", "space_group": "P-3m1", "share_of_atoms": 0.25, "formation_energy_eV_per_atom": -1.31, "structure_is_from": "the Materials Project"}, {"formula": "Cs2S3", "space_group": "Cmc2_1", "share_of_atoms": 0.156, "formation_energy_eV_per_atom": -1.021, "structure_is_from": "the Materials Project"}, {"formula": "Li2S", "space_group": "Fm-3m", "share_of_atoms": 0.094, "formation_energy_eV_per_atom": -1.511, "structure_is_from": "the Materials Project"}], "energy_above_that_mixture_meV_per_atom": 66}, "notes_on_the_results": {"notes": ["Through its 4 S, Li shares edges with 2 Cr. Through its 4 S, Cr shares edges with 2 Li. That count leaves out Cs.", "The formation energy is relative to bcc Cs, bcc Li, antiferromagnetic bcc Cr and orthorhombic S₈."], "on_the_method": {"known_error": "On compounds with a large volume per atom in our tests, it missed measured formation enthalpies by 0.06 eV per atom and volumes by 1.7% on average. Its competing phases and elements may have used any of our builds. Put on one zero, their energies agreed within 0.13 meV per atom in nine of ten, but about one magnetic run in fifty ended in another state."}}, "run_times": {"relaxation_and_ground_state": ["The learned potential PET-OMat, first guess at the structure, which DFT may not use (16 atoms): 7 s on 4 vCPUs (Intel Xeon).", "r²SCAN+rVV10 single point (16 atoms, 20 k-points, spin-polarised): 38 s on 4 vCPUs (Intel Xeon).", "r²SCAN+rVV10 single point, 16 runs: from 10 s (16 atoms, 160 k-points, light settings) to 96 s (32 atoms, 80 k-points, spin-polarised, light settings) on 16 vCPUs, summing to 10 min.", "r²SCAN+rVV10 relaxation (16 atoms, 80 k-points, spin-polarised, 7 steps): 26 s on 16 vCPUs (Intel Xeon).", "r²SCAN+rVV10 single point with band energies, 2 runs (16 atoms, 240 k-points, spin-polarised): 35 s (bands at 15 k-points) and 64 s (bands at 130 k-points) on 16 vCPUs (Intel Xeon).", "Together these used 3.3 vCPU-hours."]}}